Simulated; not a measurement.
{"formula": "LaNiCuSi2", "space_group": "P4/nmm", "property": "surface energy and work function", "of": {"face": "(0 0 1)", "terminations": ["half a plane of La, with Ni at 1.27 Å beneath it as cut", "half a plane of La, with Si at 1.15 Å beneath it as cut"]}, "method": {"name": "r²SCAN on a slab", "program": "dft", "known_error": "In our r²SCAN tests, work functions were 0.2 eV too low on average and up to 0.7 (37 faces of 16 crystals), and five elements' mean surface energies within 21% of measurement; compounds' are untested."}, "notes": ["The slab has no spin, so any moment that Ni would take up at the face is left out.", "The surface stress is rough: in our test on one face of a metal, it went from 0.8 to 1.9 N/m with the mesh and the thickness.", "The cut leaves half of one plane on each side, and a face that ends in a whole plane can have very different values.", "The cut breaks 23.7 La–Si (3.13 to 3.17 Å), 11.8 La–Cu (3.22 Å), 11.8 La–Ni (3.17 Å) and 5.9 Ni–Si (2.41 Å) bonds per nm², for the two new faces together.", "The slab's two sides differ, so its energy and stress are their means, and any pair of numbers is in the order of the terminations.", "The slab is bare and stoichiometric. A learned potential (PET-OMat) chose its cut and starting positions, from which r²SCAN relaxed it, with its middle held. A reconstruction may have been missed, and no other thickness was tried."], "caution": "The crystal's structure or ground state is in some doubt; see the notes after the results.", "structure": {"origin_choice": 2, "cell": {"a": 4.112, "c": 9.76}, "sites": [["La", "2c", 0.25, 0.25, 0.2533], ["Ni", "2c", 0.25, 0.25, 0.617], ["Cu", "2a", 0.75, 0.25, 0], ["Si", "2b", 0.75, 0.25, 0.5], ["Si", "2c", 0.25, 0.25, 0.8641]], "relaxed_in": "r²SCAN", "starting_structure": "a guess, made by putting other elements into another crystal's structure, and relaxing or resizing it with learned potentials", "slab": {"atoms": 40, "thickness_A": 19.5, "surface_cell": {"a": 5.82, "b": 5.82, "gamma": 90.0}}}, "values": {"mean_surface_energy_J_per_m2": 1.75, "work_function_eV": [1.75, 2.04], "mean_tensile_surface_stress_averaged_over_directions_N_per_m": 0.8, "outer_atoms_move_out_from_slab_middle_A": [{"La": -0.33}, {"La": -0.22}]}, "ground_state": {"method": "r²SCAN", "program": "dft", "energy_above_hull_meV_per_atom": 0, "magnetic_order": "none"}, "notes_on_the_results": {"notes": ["Another cut of this face gives 1.72 J/m², as the mean of its two sides.", "The remaining notes are on the crystal's structure and ground state.", "Learned potentials relaxed some other structures of this formula and put them higher, and DFT didn't calculate them, so one may still be lower."]}, "run_times": {"this_property": ["The learned potential PET-OMat, first guess at the structure, which DFT may not use (10 atoms): 11 s on 4 vCPUs (AMD EPYC).", "The learned potential PET-OMat, screening and relaxations of candidate slabs, 3 runs (at most 112 atoms): from 24 s (1 face) to 4.3 min (13 faces) on 16 vCPUs (AMD EPYC), summing to 5.6 min.", "r²SCAN relaxation in a fixed cell, 4 runs (cell with vacuum): from 14 s (20 atoms, 81 k-points, 5 steps) to 80 s (50 atoms, 28 k-points, 6 steps) on 16 vCPUs, summing to 3.0 min.", "r²SCAN single point, 8 runs: from 7 s (10 atoms, 1,372 k-points) to 96 s (40 atoms, 100 k-points, cell with vacuum) on 16 vCPUs, summing to 4.8 min.", "Together these used 3.6 vCPU-hours.", "These runs were for 4 cuts of its faces together."]}}